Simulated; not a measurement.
{"formula": "Ag5Au7", "space_group": "C2/m", "property": "relaxed structure and formation energy", "method": {"name": "r²SCAN", "program": "dft", "known_error": "On alloys and other crystals with few anions or none in our tests, it missed measured formation enthalpies by 0.05 eV per atom and volumes by 1.5% on average. Its competing phases and elements may have used any of our builds. Put on one zero, their energies agreed within 0.13 meV per atom in nine of ten, but about one magnetic run in fifty ended in another state."}, "notes": ["A learned potential took the relaxation's first steps, and DFT finished it. No distortion of lower symmetry was looked for, except any that an order of spins or orbitals brings, so the crystal may be unstable against one.", "The values with spin–orbit coupling rest on a further run, with no atom moved. All the others leave it out.", "The hull is built from a list of measured and predicted phases of these elements, in the same method. Most of those were relaxed by a learned potential and then loosely by DFT, which in a few left the potential's cell as it was.", "In our tests the cohesive energies of 22 transition metals missed by 0.4 eV per atom on average, and a compound carries its elements' errors in proportion.", "The states at the Fermi level are averaged over about 0.1 eV.", "A label such as Ag1 counts that element's sites, in the structure's order.", "The formation energy is relative to fcc Ag and fcc Au."], "values": {"formation_energy_eV_per_atom": -0.065, "energy_above_hull_meV_per_atom": 7, "cohesive_energy_eV_per_atom": 3.26, "band_gap_eV": 0.0, "states_at_fermi_level_per_eV_per_atom": 0.24, "unenhanced_sommerfeld_coefficient_mJ_per_K2_per_mol_of_atoms": 0.58, "density_g_per_cm3": 15.25, "volume_Å3_per_atom": 17.41, "magnetic_order": "none", "formation_energy_with_spin_orbit_eV_per_atom": -0.062, "band_gap_with_spin_orbit_eV": 0.0, "states_at_fermi_level_with_spin_orbit_per_eV_per_atom": 0.25, "dimensions_of_bonding": 3, "is_polar": false, "nearest_neighbours_Å": {"Au–Au": 2.88, "Ag–Au": 2.89}, "neighbours": {"Ag1": "10 Au (2 at 2.90 and 8 at 2.91 Å) and 2 Ag at 2.91 Å [cuboctahedron]", "Ag2": "7 Au (4 at 2.89, 1 at 2.92 and 2 at 2.93 Å) and 5 Ag (3 at 2.90 and 2 at 2.92 Å) [cuboctahedron]", "Ag3": "8 Au (2 at 2.89, 1 at 2.91 and 5 at 2.92 Å) and 4 Ag (3 at 2.90 and 1 at 2.91 Å) [cuboctahedron]", "Au1": "6 Au (2 at 2.88 and 4 at 2.90 Å) and 6 Ag (2 at 2.92 and 4 at 2.93 Å) [cuboctahedron]", "Au2 and Au3": "5 Ag at 2.89 to 2.92 Å and 7 Au at 2.89 to 2.95 Å [cuboctahedron]", "Au4": "5 Au (1 at 2.88, 1 at 2.89 and 3 at 2.93 Å) and 7 Ag (3 at 2.89, 2 at 2.91 and 2 at 2.92 Å) [cuboctahedron]"}, "lowest_mixture_of_other_formulas": [{"formula": "Ag2Au3", "space_group": "P4/m", "share_of_atoms": 0.833, "formation_energy_eV_per_atom": -0.071, "structure_is_from": "OQMD"}, {"formula": "AgAu", "space_group": "P4/mmm", "share_of_atoms": 0.167, "formation_energy_eV_per_atom": -0.079, "structure_is_by_analogy": true}], "energy_above_that_mixture_meV_per_atom": 7}, "structure": {"cell": {"a": 12.418, "b": 4.132, "c": 9.113, "beta": 116.69}, "sites": [["Ag", "2a", 0, 0, 0], ["Ag", "4i", 0.1673, 0, 0.5006], ["Ag", "4i", 0.2497, 0, 0.2493], ["Au", "2d", 0, 0.5, 0.5], ["Au", "4i", 0.0838, 0, 0.7501], ["Au", "4i", 0.334, 0, 0.9983], ["Au", "4i", 0.4156, 0, 0.7477]], "relaxed_in": "r²SCAN", "before_relaxation": {"source": "a calculated one from the Alexandria database", "space_group": "C2/m", "cell": {"a": 12.649, "b": 4.139, "c": 9.188, "beta": 116.55}, "sites": [["Ag", "2a", 0, 0, 0], ["Ag", "4i", 0.1669, 0, 0.5002], ["Ag", "4i", 0.2501, 0, 0.2494], ["Au", "2d", 0, 0.5, 0.5], ["Au", "4i", 0.0838, 0, 0.7498], ["Au", "4i", 0.334, 0, 0.999], ["Au", "4i", 0.4155, 0, 0.7483]]}}, "notes_on_the_results": {"notes": ["No other structure of this formula was found to lie lower.", "No lower state came from starting with parallel spins."]}, "run_times": {"relaxation_and_ground_state": ["The learned potential PET-MAD, first guess at the structure, which DFT may not use (12 atoms): 11 s on 4 vCPUs (AMD EPYC).", "r²SCAN single point, 2 runs (12 atoms): 19 s (48 k-points, spin-polarised) and 24 s (144 k-points, light settings) on 4 vCPUs (Intel Xeon).", "r²SCAN single point, 3 runs (12 atoms): from 8 s (144 k-points, spin-polarised, light settings) to 15 s (480 k-points) on 16 vCPUs (AMD EPYC), summing to 31 s.", "r²SCAN relaxation, 2 runs (12 atoms): 12 s (200 k-points, 5 steps) and 49 s (480 k-points, 6 steps) on 16 vCPUs.", "r²SCAN single point with band energies (12 atoms, 240 k-points, bands at 315 k-points): 23 s on 16 vCPUs (AMD EPYC).", "r²SCAN single point with density of states (12 atoms, 108 k-points, 864-point k-mesh for the density of states): 19 s on 16 vCPUs (Intel Xeon).", "r²SCAN+SOC single point with density of states (12 atoms, 108 k-points, 864-point k-mesh for the density of states): 57 s on 16 vCPUs (AMD EPYC).", "Together these used 55 vCPU-minutes."]}}